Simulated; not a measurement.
{"formula": "Eu3WO6(BO3)", "space_group": "P6_3", "property": "Bader charges", "method": {"name": "r²SCAN, with Bader's analysis of the density", "program": "our DFT code", "known_error": "In our tests on over 100 crystals, our DFT code's and VASP's mean charges of an element differed by 0.01 e in the median, and by about 0.3 e at most, in perchlorates, where our DFT code's match a calculation with all the electrons."}, "notes": ["Sites are numbered by element in the order of the structure's list, and are given only where an element's atoms differ by 0.05 e or more.", "A Bader charge is not an oxidation state: in a salt it's usually smaller, and in an alloy it also counts how the atoms share the space.", "Our own script averages the atoms' charges, and gives any maximum of the density on a bond between two like atoms of a non-metal or metalloid to those atoms.", "The values leave out spin–orbit coupling.", "The remaining notes are on the crystal's structure and ground state.", "r²SCAN puts Eu's filled 4f levels too high, which narrows the gap of a compound of divalent Eu or closes it, and its volume can be 5% too small. It also binds trivalent Eu too weakly, by about 0.6 eV for each Eu atom beyond its usual error, in our test against measurement.", "Beside the open 4f shell of trivalent Ce, Eu or Yb, the gap in r²SCAN usually opens at the 4f levels, and was 4 to 8 times too narrow in our tests on five oxides.", "r²SCAN can choose the wrong magnetic order, or give one to a crystal that really has none."], "caution": "The crystal's structure or ground state is in some doubt; see the notes after the results.", "values": {"mean_charges_e": {"Eu": 2.17, "W": 3.08, "B": 2.39, "O": -1.33}, "charges_of_unlike_sites_e": {"O1": -1.55, "O2": -1.24, "O3": -1.2}, "mean_basin_volumes_Å3": {"Eu": 14.6, "W": 9.2, "B": 1.4, "O": 13.0}}, "structure": {"cell": {"a": 8.576, "c": 5.391}, "sites": [["Eu", "6c", 0.087, 0.365, 0], ["W", "2b", "1/3", "2/3", 0.5245], ["B", "2a", 0, 0, 0.1513], ["O", "6c", 0.0494, 0.1793, 0.6441], ["O", "6c", 0.1431, 0.6293, 0.7533], ["O", "6c", 0.176, 0.693, 0.3026]], "relaxed_in": "r²SCAN", "starting_structure": "a calculated one from the Materials Project"}, "ground_state": {"method": "r²SCAN", "program": "our DFT code", "energy_above_hull_meV_per_atom": 14, "magnetic_order": "ferromagnetic", "kind_of_order_is_decided_in_this_method": false}, "notes_on_the_results": {"notes": ["The remaining notes are on the crystal's structure and ground state.", "Its Eu has a moment of about 6 μB, which marks it as trivalent, or nearly so. The real trivalent ion has no moment in its ground state, since its orbital moment, which is left out here, cancels its spin. r²SCAN also puts its one empty majority-spin 4f level at or just above the Fermi level, which closes any real gap or makes it far too narrow.", "The magnetic order is undecided, since the lowest states are too close to rank with confidence."]}, "run_times": {"this_property": ["Our DFT code, r²SCAN single point with Bader charges (28 atoms, 252 k-points, spin-polarised): 2.9 min on 16 vCPUs (AMD EPYC)."]}}